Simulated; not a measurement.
{"formula": "V2Fe2Co2GeSi", "space_group": "P-4m2", "property": "relaxed structure and formation energy", "method": {"name": "r²SCAN", "program": "dft", "known_error": "On magnetic metals in our tests, it missed measured formation enthalpies by 0.08 eV per atom and volumes by 2% on average. Its competing phases and elements may have used any of our builds. Put on one zero, their energies agreed within 0.13 meV per atom in nine of ten, but about one magnetic run in fifty ended in another state."}, "notes": ["A learned potential took the relaxation's first steps, and DFT finished it. No distortion of lower symmetry was looked for, except any that an order of spins or orbitals brings, so the crystal may be unstable against one.", "The hull is built from a list of measured and predicted phases of these elements, in the same method. Most of those were relaxed by a learned potential and then loosely by DFT, which in a few left the potential's cell as it was.", "In our tests the cohesive energies of 22 transition metals missed by 0.4 eV per atom on average, and a compound carries its elements' errors in proportion.", "The states at the Fermi level are averaged over about 0.1 eV.", "A label such as V1 counts that element's sites, in the structure's order.", "Our list of phases has no other structure of this formula, so none was compared.", "r²SCAN puts the magnetic metals Cr, Fe and Co too low in energy beside many of their compounds, so one that has been made can seem unstable, most of all where that element is among its competing phases. In our tests, the formation energies of CoSb, Co₂P, Zr₂Co, HfCo₂, FeGe, FeSi and Cr₃Si lay about 0.1 to 0.2 eV per atom above measured ones, but those of Pt's alloys with Cr or Fe (CrPt₃, FePt, FePt₃ and Fe₃Pt) lay about as far below.", "r²SCAN can give a metal moments that are too large, or that the real one lacks, and can choose the wrong order."], "values": {"formation_energy_eV_per_atom": -0.297, "energy_above_hull_meV_per_atom": 88, "cohesive_energy_eV_per_atom": 4.88, "band_gap_eV": 0.0, "states_at_fermi_level_per_eV_per_atom": 0.3, "unenhanced_sommerfeld_coefficient_mJ_per_K2_per_mol_of_atoms": 0.7, "density_g_per_cm3": 7.9, "volume_Å3_per_atom": 11.36, "magnetic_order": "ferromagnetic", "kind_of_order_is_decided_in_this_method": true, "net_moment_μB_per_formula_unit": 3.99, "dimensions_of_bonding": 3, "is_polar": false, "nearest_neighbours_Å": {"Co–Si": 2.43, "V–Co": 2.43, "V–Fe": 2.44, "Fe–Ge": 2.47}, "neighbours": {"V1": "4 Fe at 2.47 Å, 4 Co at 2.47 Å, 4 Ge at 2.83 Å and 2 Si at 2.84 Å", "V2": "4 Co at 2.43 Å, 4 Fe at 2.44 Å, 4 Si at 2.83 Å and 2 Ge at 2.84 Å", "Fe": "4 V (2 at 2.44 and 2 at 2.47 Å), 2 Si at 2.44 Å, 2 Ge at 2.47 Å and 6 Co (1 at 2.78, 4 at 2.83 and 1 at 2.90 Å)", "Co": "4 V (2 at 2.43 and 2 at 2.47 Å), 2 Si at 2.43 Å, 2 Ge at 2.47 Å and 6 Fe (1 at 2.78, 4 at 2.83 and 1 at 2.90 Å)", "Ge": "4 Fe at 2.47 Å, 4 Co at 2.47 Å and 6 V (4 at 2.83 and 2 at 2.84 Å)", "Si": "4 Co at 2.43 Å, 4 Fe at 2.44 Å and 6 V (4 at 2.83 and 2 at 2.84 Å)"}, "shortest_distances_of_other_pairs_Å": {"Co–Co": 3.96, "Fe–Fe": 3.97}, "lowest_mixture_of_other_formulas": [{"formula": "Fe4Co5Si3", "space_group": "Imm2", "share_of_atoms": 0.39, "formation_energy_eV_per_atom": -0.4, "structure_is_from": "our own calculations"}, {"formula": "V5Ge2Si", "space_group": "I4/mcm", "share_of_atoms": 0.22, "formation_energy_eV_per_atom": -0.508, "structure_is_by_analogy": true}, {"formula": "Fe9Co7", "space_group": "Pm-3m", "share_of_atoms": 0.2, "formation_energy_eV_per_atom": -0.205, "structure_is_from": "the Materials Project"}, {"formula": "V5Ge3", "space_group": "I4/mcm", "share_of_atoms": 0.18, "formation_energy_eV_per_atom": -0.422, "structure_is_from": "the Materials Project"}, {"formula": "Fe3Ge", "space_group": "Pm-3m", "share_of_atoms": 0.01, "formation_energy_eV_per_atom": -0.075, "structure_is_from": "the Materials Project"}], "energy_above_that_mixture_meV_per_atom": 88}, "structure": {"cell": {"a": 4.001, "c": 5.678}, "sites": [["V", "1a", 0, 0, 0], ["V", "1c", 0.5, 0.5, 0.5], ["Fe", "2g", 0, 0.5, 0.2547], ["Co", "2g", 0, 0.5, 0.7438], ["Ge", "1b", 0.5, 0.5, 0], ["Si", "1d", 0, 0, 0.5]], "relaxed_in": "r²SCAN", "before_relaxation": {"source": "a calculated one from the Open Quantum Materials Database", "space_group": "P-4m2", "cell": {"a": 4.021, "c": 5.691}, "sites": [["V", "1a", 0, 0, 0], ["V", "1c", 0.5, 0.5, 0.5], ["Fe", "2g", 0, 0.5, 0.2546], ["Co", "2g", 0, 0.5, 0.745], ["Ge", "1b", 0.5, 0.5, 0], ["Si", "1d", 0, 0, 0.5]]}}, "notes_on_the_results": {"notes": ["The formation energy is relative to bcc V, ferromagnetic bcc Fe, ferromagnetic fcc Co (lower in r²SCAN than its usual form), diamond Ge and diamond Si.", "It has no gap, as the valence and conduction bands overlap, by at least 0.31 eV."]}, "run_times": {"relaxation_and_ground_state": ["The learned potential PET-OMat, first guess at the structure, which DFT may not use (8 atoms): 11 s on 4 vCPUs (AMD EPYC).", "r²SCAN single point, 19 runs: from 8 s (8 atoms, 384 k-points, light settings) to 66 s (8 atoms, 384 k-points, spin-polarised, light settings) on 4 vCPUs (AMD EPYC), summing to 8.9 min.", "r²SCAN single point, 8 runs (16 atoms, spin-polarised): from 14 s (200 k-points, light settings) to 62 s (192 k-points, light settings) on 16 vCPUs (AMD EPYC), summing to 4.7 min.", "r²SCAN relaxation, 7 runs (spin-polarised): from 17 s (8 atoms, 392 k-points, 6 steps) to 53 s (16 atoms, 200 k-points, 8 steps) on 16 vCPUs (AMD EPYC), summing to 3.7 min.", "r²SCAN single point, 2 runs (8 atoms, spin-polarised, light settings): 53 s (294 k-points) and 58 s (288 k-points) on 4 vCPUs (AMD EPYC).", "r²SCAN single point with band energies, 3 runs (8 atoms, 864 k-points, spin-polarised): from 28 s (bands at 205 k-points) to 32 s (bands at 348 k-points) on 16 vCPUs (AMD EPYC), summing to 89 s.", "r²SCAN single point with band energies, 2 runs (8 atoms, 864 k-points, spin-polarised): 26 s (bands at 7 k-points) and 49 s (bands at 18 k-points) on 4 vCPUs (AMD EPYC).", "Together these used 3.4 vCPU-hours."]}}